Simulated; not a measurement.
{"subject": "Segregation of Ge to the coincidence interface of Cu(111) with Ta-terminated WC-type TaN(0001)", "series": ["Guests at the coincidence interface of Cu(111) with Ta-terminated WC-type TaN(0001), in which the guest changes", "Ge at the interfaces of Cu (fcc), in which the other material or the faces that meet changes"], "method": "Plane-wave PAW r²SCAN, at a cutoff of 510 eV, with no spin–orbit coupling, zero-point energy or entropy. The periodic cell has 147 sites and one guest for every 0.66 nm² of the interface, 8.8 Å from its images. Its size is fixed, and its second interface, whose atoms are held, is 14.7 Å away across the Cu. The learned potential PET-MAD proposed forms at the interface from 19 starts. r²SCAN relaxed 6 of those forms, mostly the likeliest to be lowest. The perfect crystal, in a cell of 108 sites, was searched likewise. The starts had the guest both on sites and in holes, and an atom that it replaces goes to the perfect crystal. A guest beside a vacancy wasn't tried, and a large one may lie lower there. Nor was it tried on the sites of the TaN or inside that, where it may lie lower. Relaxations ran to 0.015 eV/Å, looser than the program's default, on 6 k-points with a Gaussian smearing of 0.25 eV. Each energy is a single point on 33 k-points, at a smearing of 0.15 eV, with a search for lower electronic states, extrapolated to no smearing. In those the program solves a few k-points and interpolates to the rest, which isn't its default, and the search's trials take a coarser mesh. The other cells' meshes are about as dense. The other methods are such single points on r²SCAN's lowest structures, scaled to their own volume of Cu: PBEsol (480 eV, lengths × 0.9964) and RPBE (480 eV, lengths × 1.0269). Neighbours are an element's atoms up to 1.25 times as far as its nearest. A segregation energy is a form's energy less that of the guest's lowest form in the perfect crystal, so a negative one means that the interface binds it. Whether the guest would dissolve or precipitate isn't tested.", "known_errors": "In our tests on 6 cases at interfaces, twice the area moved the lowest segregation energy by 0.04 eV on average (8% of the mean size, and at most 0.11 eV), and the change in the work of separation by 0.07 eV on average (8% of the mean size, and at most 0.18 eV). Harder searches on other potentials found a form over 0.05 eV lower, in the bulk or at the interface, in none of 20 random cases, and on the faces in 4 of 20. None of those tests had a compound wire or SiO2. ", "lab_check": "Too few measurements could be compared to pass or fail our segregation energies at interfaces. Against the only one, a loosely measured enthalpy at Al's interface with Al₂O₃, r²SCAN bound the guest too weakly, by 57% of the measured size.", "clean_interface": {"method": "r²SCAN", "surface_cells_of_wire_and_partner": [4, 3], "angle_between_their_shortest_lattice_vectors_deg": 30.0, "wire_strain_percent": 0, "partner_principal_strains_percent": [-0.6, -0.6], "wire_thickness_A": 14.7, "partner_thickness_A": 11.0, "wire_atoms_in_a_full_layer": 12, "wire_atoms_added_at_the_interface": 0, "wires_outer_layers": [{"atoms": 12, "spacing_from_the_partners_first_layer_A": 2.31}], "pairs_across_the_interface": {"Cu-N": {"shortest_A": 3.84}, "Cu-Ta": {"shortest_A": 2.54, "within_3.62_A": {"pairs_per_nm2": 54.2, "mean_A": 2.9}}}, "work_of_separation_J_m2": 3.86, "work_of_parting_one_layer_within_the_wire_J_m2": 3.1, "found_by": "learned potentials' searches over translations and the number of the wire's atoms, with the lowest forms relaxed in r²SCAN. The orientation and termination were chosen, and the interface was kept sharp."}, "in_the_perfect_crystal": [{"form": "in place of Cu", "r²SCAN": {"site_without_the_guest": {"neighbours": "12 Cu at a mean 2.53 Å", "Voronoi_volume_A3": 11.4}, "guest_to_neighbours_A": {"Cu": [2.55, 2.55, 2.55, 2.55, 2.55, 2.55, 2.55, 2.55, 2.55, 2.55, 2.55, 2.55]}, "guest_Voronoi_volume_A3": 11.8, "largest_move_of_the_host_A": 0.03, "guest_Bader_charge_e": -0.04}}], "at_the_interface": [{"form": "in place of Cu, 1.1 Å from the plane", "such_places_per_nm2": 4.52, "r²SCAN": {"site_without_the_guest": {"neighbours": "9 Cu at a mean 2.54 Å and 3 Ta at a mean 2.82 Å", "Voronoi_volume_A3": 12.3}, "guest_to_neighbours_A": {"Cu": [2.37, 2.37, 2.37, 2.6, 2.6, 2.6, 2.72, 2.72, 2.73], "Ta": [2.81, 2.82, 2.82]}, "guest_Voronoi_volume_A3": 12.5, "largest_move_of_the_host_A": 0.04, "guest_Bader_charge_e": -0.35, "segregation_energy_eV": -0.44}}, {"form": "in place of Cu, 1.2 Å from the plane (the roomiest site)", "such_places_per_nm2": 13.55, "r²SCAN": {"site_without_the_guest": {"neighbours": "9 Cu at a mean 2.54 Å and 3 Ta at a mean 2.93 Å", "Voronoi_volume_A3": 12.6}, "guest_to_neighbours_A": {"Cu": [2.35, 2.48, 2.57, 2.58, 2.58, 2.59, 2.6, 2.69, 2.76], "Ta": [2.58, 3.05, 3.05]}, "guest_Voronoi_volume_A3": 13.0, "largest_move_of_the_host_A": 0.12, "guest_Bader_charge_e": -0.31, "segregation_energy_eV": -0.28}}, {"form": "in place of Cu, 3.2 Å from the plane", "such_places_per_nm2": 13.55, "r²SCAN": {"site_without_the_guest": {"neighbours": "12 Cu at a mean 2.53 Å", "Voronoi_volume_A3": 11.5}, "guest_to_neighbours_A": {"Cu": [2.49, 2.5, 2.53, 2.54, 2.55, 2.55, 2.56, 2.57, 2.59, 2.59, 2.6, 2.63]}, "guest_Voronoi_volume_A3": 11.8, "largest_move_of_the_host_A": 0.06, "guest_Bader_charge_e": -0.06, "segregation_energy_eV": -0.09}}, {"form": "in place of Cu, 3.2 Å from the plane (the tightest site)", "such_places_per_nm2": 4.52, "r²SCAN": {"site_without_the_guest": {"neighbours": "12 Cu at a mean 2.53 Å", "Voronoi_volume_A3": 11.5}, "guest_to_neighbours_A": {"Cu": [2.5, 2.5, 2.5, 2.56, 2.56, 2.57, 2.57, 2.57, 2.57, 2.59, 2.59, 2.59]}, "guest_Voronoi_volume_A3": 11.8, "largest_move_of_the_host_A": 0.05, "guest_Bader_charge_e": -0.05, "segregation_energy_eV": -0.05}}, {"form": "interstitial, 1.1 Å from the plane", "such_places_per_nm2": 4.52, "r²SCAN": {"nearest_site_of_the_clean_cell_A": 1.46, "guest_to_neighbours_A": {"Cu": [2.3, 2.3, 2.3, 2.61, 2.62, 2.62, 2.62, 2.63, 2.64], "Ta": [2.83, 2.84, 2.84]}, "guest_Voronoi_volume_A3": 12.0, "largest_move_of_the_host_A": 0.87, "guest_Bader_charge_e": -0.28, "segregation_energy_eV": 0.42}}, {"form": "near a site of Cu, whose atom it has pushed into a hole, 1.0 Å from the plane", "such_places_per_nm2": 13.55, "r²SCAN": {"site_without_the_guest": {"neighbours": "9 Cu at a mean 2.54 Å and 3 Ta at a mean 2.93 Å", "Voronoi_volume_A3": 12.6}, "guest_off_that_site_A": 0.67, "guest_to_neighbours_A": {"Cu": [2.34, 2.35, 2.4, 2.42, 2.44, 2.49, 2.83], "Ta": [2.67, 2.73, 2.88]}, "guest_Voronoi_volume_A3": 12.2, "largest_move_of_the_host_but_for_the_pushed_atom_A": 0.87, "guest_Bader_charge_e": -0.35, "segregation_energy_eV": 0.48}}], "lowest_form": {"segregation_energy_eV": {"r²SCAN": -0.44, "PBEsol": -0.38, "RPBE": -0.4}, "agreement": "The methods agree on the sign. In r²SCAN, PBEsol and RPBE the interface binds the guest. They span 0.06 eV, or 14% of the largest."}, "cohesion": {"method": "The cell is parted between its two materials by 13 Å of vacuum, with a dipole correction, and relaxed. The change in the work of separation is the guest's energy on the faces less that in its lowest form at the interface (Rice and Wang's measure), so a positive one strengthens it and a negative one embrittles it. This is ideal brittle parting, with no plasticity, and it matters only as far as the guest gathers there. r²SCAN relaxed 5 of the potential's forms on the faces. The two materials stay joined at the cell's second interface.", "lab_check": "This sort missed its lab check, of the sign of a guest's effect on adhesion. With the guest in the lowest form that counted on either face, r²SCAN (in some cases r²SCAN+rVV10) had the right sign in 12 of 13 cases where it lowers a measured adhesion, and in 6 of 11 where it raises one (3 of 11 before we found values on oxides' faces unsound, and stopped counting them). With the guest kept on the wire's face those were 9 of 13 and 9 of 11. Most of the measurements are loose, and a bare face can be far more reactive than a real one.", "doubts": ["Some of these results are doubtful; see the notes after them."], "with_the_guest_on_the_face_of_the_wire": {"form": "in place of Cu, 0.2 Å beyond the outermost plane of the face of Cu", "r²SCAN": {"site_without_the_guest": {"neighbours": "9 Cu at a mean 2.52 Å"}, "guest_to_neighbours_A": {"Cu": [2.54, 2.54, 2.54, 2.54, 2.54, 2.54, 2.69, 2.69, 2.69]}, "largest_move_of_the_host_A": 0.04, "guest_Bader_charge_e": -0.1, "change_in_work_function_eV": -0.03, "segregation_energy_eV": -0.84}, "change_in_work_of_separation_eV_per_guest": {"r²SCAN": -0.39, "PBEsol": -0.39, "RPBE": -0.24}, "at_this_coverage": {"r²SCAN": {"J_m2": -0.09, "percent_of_the_clean_work": -2.4}}, "agreement": "The methods agree on the sign. In r²SCAN, PBEsol and RPBE it lowers the work of this parting, which isn't the easiest. They span 0.15 eV, or 38% of the largest."}, "with_the_guest_on_the_face_of_the_other_material": {"form": "added, 2.0 Å beyond the outermost plane of the face of TaN", "r²SCAN": {"guest_to_neighbours_A": {"Ta": [2.65, 2.65, 2.65], "N": [3.49]}, "largest_move_of_the_host_A": 0.03, "guest_Bader_charge_e": -0.64, "change_in_work_function_eV": 0.11, "segregation_energy_eV": -1.13}, "change_in_work_of_separation_eV_per_guest": {"r²SCAN": -0.69, "PBEsol": -0.5}, "at_this_coverage": {"r²SCAN": {"J_m2": -0.17, "percent_of_the_clean_work": -4.3}}}, "notes_on_the_results": {"doubts": ["In r²SCAN, on the faces, the cell without the guest is magnetic, which may be an artefact.", "The clean Cu parts more easily within itself, so this isn't where the joint would break, and its own atoms may also gain by staying on the other face."]}}, "structure": {"about": "The lowest form at the interface, relaxed in r²SCAN, in Å, from the guest outwards. The interface is normal to z.", "cell": [[7.585, 4.379, 0.0], [-7.585, 4.379, 0.0], [0.0, 0.0, 25.724]], "atoms": "Ge 0.00 0.00 0.00; Cu -1.19 2.05 -0.05; Cu -1.17 -2.06 -0.06; Cu 2.37 0.00 -0.06; Cu -1.29 0.69 -2.15; Cu 0.05 -1.47 -2.15; Cu 1.25 0.77 -2.15; Cu -2.72 -0.02 -0.05; Cu 1.36 2.36 -0.05; Cu 1.37 -2.35 -0.05; Ta 0.82 -1.44 2.27; Ta 0.82 1.45 2.27; Ta -1.67 0.01 2.27; Cu -2.54 -1.47 -2.14; Cu 0.00 2.93 -2.14; Cu 2.54 -1.47 -2.14; Ta 3.40 0.00 2.27; Ta -1.71 -2.94 2.28; N 1.69 0.01 3.74; N -0.86 -1.46 3.74; Ta -1.71 2.96 2.28; N -0.85 1.47 3.74; Cu 3.88 -2.04 -0.06; Cu -2.48 2.93 -2.14; Cu 3.89 2.03 -0.05; Cu -1.29 -3.61 -2.14; Cu 3.78 0.69 -2.13; Cu -3.82 0.76 -2.13; Cu -0.01 1.46 -4.20; Cu -1.26 -0.74 -4.20; Cu 1.27 -0.72 -4.20; Ta -4.23 -1.43 2.26; Ta -4.23 1.45 2.26; N 1.67 -2.91 3.73; N 1.68 2.92 3.73; N -3.37 0.01 3.73; Cu -5.06 0.00 -0.02; Cu 5.06 0.00 -0.01; Cu 0.00 -2.92 -4.19; Cu -2.53 1.46 -4.19; Cu 2.53 1.46 -4.20; Ta 0.84 -1.45 5.16; Ta 0.84 1.47 5.16; Ta -1.69 0.01 5.16; Cu -5.01 -1.45 -2.13; Cu -3.78 -0.72 -4.20; Cu 2.52 -2.92 -4.20; Cu 1.27 3.64 -4.20; Cu 3.80 -0.74 -4.20; N 4.20 -1.46 3.74; N 4.20 1.47 3.74; Ta 3.36 0.01 5.16; Ta -1.69 -2.91 5.16; Ta -1.69 2.92 5.16; Cu 0.00 0.00 -6.27; Cu -6.33 0.69 -2.13; Cu 5.05 1.46 -4.20; Cu 1.26 2.19 -6.26; Cu 1.26 -2.19 -6.26; Cu -1.27 -2.19 -6.26; Cu 2.53 0.00 -6.26; Cu -1.27 2.19 -6.26; Cu -2.53 0.00 -6.27; N 1.68 0.01 6.61; N -0.85 -1.45 6.61; N -0.85 1.47 6.61; Ta -4.22 -1.45 5.16; Ta -4.22 1.47 5.16; Ta -6.73 0.01 2.26; Cu 7.41 -0.01 -0.06; N 1.68 -2.91 6.61; N 1.68 2.93 6.61; N -3.38 0.01 6.61; Cu 6.32 -0.72 -4.20; Cu 3.79 -2.19 -6.26; Cu 0.00 -4.38 -6.26; Cu -3.80 -2.19 -6.26; N 6.74 0.01 3.74; N 4.21 -1.46 6.61; N 4.21 1.47 6.61; Cu -5.06 0.00 -6.26; Cu 5.06 0.00 -6.27; Ta 0.84 -1.45 8.06; Ta 0.84 1.47 8.06; Ta -1.69 0.01 8.06; Cu -0.01 -1.46 -8.33; Cu 1.27 0.73 -8.33; Cu -1.27 0.74 -8.33; Ta -6.75 0.01 5.16; Ta 3.36 0.01 8.06; Ta -1.69 -2.91 8.06; Ta -1.69 2.92 8.06; Cu 2.52 -1.46 -8.33; Cu -0.01 2.92 -8.33; Cu -2.53 -1.46 -8.33; Cu 2.52 2.92 -8.32; Cu 1.26 -3.64 -8.32; Cu -3.79 0.73 -8.32; Cu 3.79 0.74 -8.32; Ta -4.22 -1.45 8.06; Ta -4.22 1.47 8.06; N 6.74 0.01 6.61; N 1.68 0.01 9.48; N -0.85 -1.46 9.48; N -0.85 1.47 9.48; Cu 5.04 -1.46 -8.32; N 1.68 -2.91 9.48; N 1.68 2.92 9.48; N -3.37 0.01 9.48; N 4.20 -1.46 9.48; N 4.20 1.47 9.48; Cu 6.32 0.73 -8.32; Cu 1.23 -0.76 -10.39; Cu -1.28 -0.69 -10.39; Cu 0.03 1.46 -10.39; Ta -6.75 0.01 8.06; Cu 0.00 -2.92 -10.40; Cu 2.52 1.46 -10.40; Cu -2.54 1.46 -10.39; Cu 3.77 -0.69 -10.39; Ta 0.82 -1.43 10.95; Ta 0.82 1.44 10.95; Cu -2.49 -2.92 -10.39; Cu -1.30 3.62 -10.38; Ta -1.67 0.01 10.95; Cu -3.82 -0.76 -10.39; Ta 3.39 0.01 10.95; Ta -1.70 -2.94 10.95; Ta -1.71 2.95 10.95; Cu -5.02 1.46 -10.39; N 6.74 0.01 9.48; Ta -4.23 -1.43 10.95; Ta -4.23 1.44 10.95; Cu -6.34 -0.69 -10.39; Cu -0.01 0.01 -12.50; Cu 2.35 0.01 -12.46; Cu -1.18 -2.04 -12.46; Cu -1.19 2.04 -12.46; Cu 1.34 -2.33 -12.46; Cu 1.35 2.34 -12.46; Cu -2.71 0.01 -12.46; Ta -6.72 0.01 10.95; Cu 3.87 2.04 -12.46; Cu 3.87 -2.04 -12.46; Cu 5.05 0.01 -12.50; Cu -5.06 0.01 -12.50; Cu 7.40 0.01 -12.46"}, "run_times": ["relaxations with the learned potential PET-MAD, which propose the guest's sites, 3 runs (108 to 147 atoms): 168 to 258 s each on 16 vCPUs (AMD EPYC).", "r²SCAN relaxation, 4 runs (108 to 109 atoms): 93 to 763 s each on 8 vCPUs (AMD EPYC, Intel Xeon).", "r²SCAN single point, with a search for lower electronic states, in the DFT code, 3 runs (108 to 147 atoms): 36 to 220 s each on one H200.", "r²SCAN single point, with a search for lower electronic states, in the DFT code, 7 runs (108 to 148 atoms): 731 to 2,063 s each on 16 vCPUs (AMD EPYC, Intel Xeon, Intel Xeon 6975P-C).", "PBEsol stresses of the perfect crystal, for its lattice, in the DFT code (1 atoms): 4 s on 16 vCPUs (AMD EPYC).", "PBEsol single point, with a search for lower electronic states, in the DFT code, 2 runs (108 to 147 atoms): 356 to 542 s each on 16 vCPUs (AMD EPYC, Intel Xeon).", "PBEsol single point, with a search for lower electronic states, in the DFT code, 2 runs (108 to 147 atoms): 22 to 85 s each on one H200.", "RPBE stresses of the perfect crystal, for its lattice, in the DFT code (1 atoms): 5 s on 16 vCPUs (AMD EPYC).", "RPBE single point, with a search for lower electronic states, in the DFT code, 2 runs (108 to 147 atoms): 373 to 888 s each on 16 vCPUs (AMD EPYC, Intel Xeon).", "RPBE single point, with a search for lower electronic states, in the DFT code, 4 runs (108 to 148 atoms): 30 to 96 s each on one H100.", "r²SCAN relaxation, in which at least one calculation stopped for want of memory, 10 runs: 404 to 3,766 s each on 8 vCPUs (AMD EPYC, AMD EPYC 9755, Intel Xeon).", "r²SCAN relaxation, 11 runs (147 to 148 atoms): 227 to 1,201 s each on 16 vCPUs (AMD EPYC, AMD EPYC 9755, Intel Xeon, Intel Xeon 6975P-C).", "PBEsol single point, with a search for lower electronic states, in the DFT code, 3 runs (147 to 148 atoms): 34 to 83 s each on one H100.", "r²SCAN relaxation, 6 runs (147 to 148 atoms): 17 to 41 s each on one H100.", "r²SCAN single point, with a search for lower electronic states, in the DFT code, in which at least one calculation stopped for want of memory (147 atoms): 4,611 s on 16 vCPUs (AMD EPYC).", "r²SCAN single point, with a search for lower electronic states, in the DFT code, 2 runs (147 to 148 atoms): 132 to 228 s each on one H100.", "RPBE single point, with a search for lower electronic states, in the DFT code (147 atoms): 85 s on one H200."]}